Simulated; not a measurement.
{"formula": "RbBrCl2", "space_group": "R-3m", "property": "refractive index and optical absorption", "method": {"name": "r²SCAN+rVV10 by independent particles, moved to HSE06's gap, without excitons, local fields, phonons or spin–orbit coupling", "program": "dft", "known_error": "In our tests on 54 crystals with direct gaps over 1.2 eV, it missed the refractive index measured below the gap by 3% on average, while Abbe numbers were about a quarter too high, and absorption near the edge was often only half the measured."}, "notes": ["Local fields, which are strong in a molecule or a molecular ion, would lower the index most along its bonds, and can halve the birefringence.", "The onsets share the error of HSE06's gap. In our tests on 150 semiconductors to which it gave 1 to 4 eV, HSE06 missed the measured gap by 0.3 eV on average, and was up to about 1 eV too narrow in ionic ones.", "Coordinates of k are in the reciprocal axes of the conventional cell.", "The remaining notes are on the crystal's structure and ground state.", "The gap of a halide in r²SCAN+rVV10 is typically 25 to 35% too narrow, by our tests."], "structure": {"cell": {"a": 5.932, "c": 11.512}, "sites": [["Rb", "3a", 0, 0, 0], ["Br", "3b", 0, 0, 0.5], ["Cl", "6c", 0, 0, 0.2913]], "relaxed_in": "r²SCAN+rVV10", "starting_structure": "a calculated one from the Alexandria database"}, "values": {"refractive_index_at_long_wavelengths": 1.89, "electronic_permittivity": 3.72, "refractive_index_at_589_nm": 1.95, "refractive_index_at_589_nm_by_polarisation": {"across c": 1.64, "along c": 2.59}, "birefringence_at_long_wavelengths": 0.81, "birefringence_at_589_nm": 0.95, "abbe_number": 18, "onset_of_direct_absorption_at_1_per_μm_eV": 3.82, "onset_above_band_gap_eV": 0.32, "onset_of_direct_absorption_at_10_per_μm_eV": 4.37, "direct_absorption_at_589_nm_per_μm": 0, "efficiency_of_an_ideal_solar_cell_0.5_μm_thick_by_direct_absorption_percent": 0.2}, "ground_state": {"method": "r²SCAN+rVV10", "program": "dft", "energy_above_hull_meV_per_atom": 0, "magnetic_order": "none"}, "notes_on_the_results": {"notes": ["Every transition is moved up by 1.00 eV, which makes the least direct gap 3.80 eV, as in HSE06. The band gap in HSE06 is 3.49 eV, and without phonons nothing is absorbed between the two.", "The transition across r²SCAN+rVV10's least direct gap, at a point near k = (0, 0.61, 0.67), is forbidden or nearly so: its Kane energy 2|p|²/m is under 0.01 eV. The first transition at that point whose mean Kane energy is 1 eV or more lies 1.35 eV higher.", "The polarisations' onsets lie close together: their spread, from where one reaches 1 per μm to where all do, is 0.01 eV.", "Up to 11 eV, the mean ε₂, smoothed by 0.1 eV, has peaks of 1.4 at 4.4 eV, 20 at 5.3 eV and 4.4 at 10.8 eV.", "The mean indices, the absorption, its onsets and the efficiency are from n and k averaged over the three principal polarisations, whose permittivities are the eigenvalues of the complex tensor. The electronic permittivity is the mean of those eigenvalues in the static limit, and so needn't be the mean index squared.", "At photon energies where a polarisation has a negative ε₁ and an ε₂ under 0.05, it reflects light and hardly absorbs it, so its k counts as zero in the absorption, the onsets and the efficiency."]}, "run_times": {"this_property": ["HSE06 single point with band energies (4 atoms, 80 k-points, bands at 4 k-points): 10 s on 16 vCPUs (Intel Xeon).", "r²SCAN+rVV10 single point with independent-particle optics (4 atoms, 175 k-points, 37 bands, k·p interpolation between the k-points): 8 s on 4 vCPUs (AMD EPYC).", "r²SCAN+rVV10 single point with independent-particle optics (4 atoms, 175 k-points, 1 k-point for the optics, 10 empty bands): 5 s on 4 vCPUs (AMD EPYC).", "Together these used 3.5 vCPU-minutes."]}}